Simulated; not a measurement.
{"formula": "AgMg2InTe4", "space_group": "I-42m", "property": "point defect", "of": {"defect": "Te vacancy"}, "method": {"name": "r²SCAN+rVV10 supercell at one k-point, searched from several starting structures in PBEsol, corrected for its size, and set against HSE06's band edges", "program": "VASP 6.6.1, with our DFT code for the band edges and the permittivity, and pydefect 0.10.1 for the correction", "known_error": "Seven anion vacancies' levels were 0.6 eV from measured ones on average; formation energies were 0.5 eV off for Schottky and Frenkel pairs, nearly all in halides, and a like calculation of neutral oxygen vacancies was 0.8 eV off."}, "notes": ["Charges from +2 to −2 were calculated, in a supercell of 48 atoms whose images lie 12.1 Å apart. There, at one mean-value k-point, away from Γ, VASP relaxed 13 defect structures with PBEsol, and then, with r²SCAN+rVV10, the best at each charge that the defect held. A relaxation stops, often at its first step in the second functional, once it is predicted to gain under 4 meV more in the first or 8 meV in the second, and that gain is counted. One that runs out of steps may have up to 50 meV left. The size correction (after Kumagai and Oba) uses a static permittivity of 8.8 to 9.1 by axis.", "Only the nearest neighbours are listed, so longer bonds may be left out.", "The remaining notes are on the crystal's structure and ground state.", "r²SCAN+rVV10 puts Cu's and Ag's filled d levels too high, so such a compound's gap is typically 0.6 to 1.1 eV too narrow, and can close.", "With spin–orbit coupling a gap in r²SCAN+rVV10 is usually too narrow, so it needn't be nearer the real one than the gap without."], "values": {"host_band_gap_eV": 2.06, "stable_charges": [2, 0, -1], "transition_levels": [{"charges": "+2/0", "above_valence_band_eV": 0.66, "below_conduction_band_eV": 1.4}, {"charges": "0/-1", "above_valence_band_eV": 1.76, "below_conduction_band_eV": 0.29}], "formation_energy_with_fermi_level_at_valence_band_top_eV": {"+2": 1.03, "+1": 2.15, "0": 2.35, "-1": 4.11, "-2": 6.18}, "formation_energy_with_fermi_level_in_mid_gap_eV": 2.35, "growth_for_these_energies": {"favours_the_defect": "most", "chemical_potentials_from_elements_at_0_K_eV": {"Te": -0.41}, "in_equilibrium_with": ["the phases into which the crystal would decompose, in its place", "elemental Ag", "solid MgTe from the Materials Project", "solid AgInTe₂ from the Materials Project", "solid MgIn₂Te₄ from the Materials Project"]}, "opposite_growth": {"chemical_potentials_from_elements_at_0_K_eV": {"Te": -0.09}, "in_equilibrium_with": ["the phases into which the crystal would decompose, in its place", "solid MgTe from the Materials Project", "solid MgTe₂ from the Materials Project"], "adds_to_formation_energy_eV": 0.33}, "unpaired_electrons": {"+2": 0, "0": 0, "-1": 1}, "capture_of_a_carrier": {"charge_before": 1, "captures": "hole", "zero_phonon_line_eV": 1.12, "relaxation_energy_eV": 0.39, "mean_phonon_energy_meV": 13, "huang_rhys_factor": 31.5, "classical_barrier_to_nonradiative_capture_eV": 0.33, "emission_peak_if_radiative_eV": 0.73, "emission_width_at_300_K_eV": 0.34}}, "structure": {"cell": {"a": 6.484, "c": 12.718}, "sites": [["Ag", "2a", 0, 0, 0], ["Mg", "4d", 0, 0.5, 0.25], ["In", "2b", 0, 0, 0.5], ["Te", "8i", 0.2496, 0.2496, 0.1259]], "relaxed_in": "r²SCAN+rVV10", "starting_structure": "a calculated one from the Alexandria database"}, "ground_state": {"method": "r²SCAN+rVV10", "program": "our DFT code", "energy_above_hull_meV_per_atom": 9, "magnetic_order": "none"}, "notes_on_the_results": {"notes": ["Aligned by the mean electrostatic potential, HSE06's valence-band top lies 0.29 eV below r²SCAN+rVV10's, and its conduction-band bottom 0.13 eV above r²SCAN+rVV10's, whose gap is 1.64 eV with the supercell's settings. These values leave out spin–orbit coupling, which narrows the ground state's gap by 0.22 eV. Unless it is said below, a deep level stays put while those edges move, so its depth changes by that edge's shift.", "The level (+2/0) takes more than one electron at once (negative U), and there the charge +1 lies 0.46 eV higher.", "At a charge of +2, its 2 nearest Mg (at first 2.78 Å away) move about 0.75 Å outwards, its nearest Ag (at first 2.79 Å away) moves about 0.7 Å outwards, and its nearest In (at first 2.80 Å away) moves about 0.75 Å outwards. At a charge of 0, its 2 nearest Mg (at first 2.78 Å away) move by under 0.05 Å on average, its nearest Ag (at first 2.79 Å away) moves about 0.65 Å outwards, and its nearest In (at first 2.80 Å away) moves about 0.9 Å inwards. At a charge of −1, with one unpaired electron and 40% of the atoms' spin on one In and one Ag, one Ag atom nearby moves 1.5 Å towards the site, and then has 1 In at 2.88 Å, 2 Mg at 2.94 Å and 3 Te at 3.29 to 3.33 Å.", "At a charge of −2 it or the atoms near it can rearrange, but the best such structure that was found misses being stable by 0.02 eV where it comes nearest: one Ag atom nearby moves 1.2 Å towards the site, and then has 2 Mg at 2.75 to 2.81 Å and 2 Te at 3.04 to 3.17 Å.", "These energies put the crystal 9 meV per atom above its competing phases of other formulas, which is within the functional's error, so it is taken as level with them, which narrows the chemical potentials' range or fixes them.", "At a charge of +1 the defect can capture a hole from the valence-band top, which frees 1.12 eV. The atoms then move, by 11.2 amu^½ Å in mass-weighted distance, and give 0.39 eV to phonons, so the emission peaks at 0.73 eV. By the forces that set off that motion, the phonons' mean energy is 13 meV, and so the Huang–Rhys factor is 31. That makes the band 0.17 eV wide at half its height in the cold, and 0.34 eV at 300 K. The two states' parabolas cross 0.33 eV up, which is the classical barrier to capture without light. Any error in HSE06's gap passes into these energies. This capture is at the level (+2/+1), 1.12 eV above the valence-band top and 0.94 eV below the conduction-band bottom. That isn't among the levels above, since the state at a charge of +1 misses being stable by 0.46 eV where it comes nearest. In that state, with one unpaired electron and 37% of the atoms' spin on one In, one In atom nearby moves 1.7 Å away from the site, and then has 3 Te at 2.83 to 2.85 Å, 1 Ag at 3.02 Å and 2 Mg at 3.43 Å. Stiff modes rule the phonons' mean energy, so the Huang–Rhys factor is a lower bound. In our tests in GaN, this method's emission peaks were 0.15 to 0.9 eV too low."]}, "run_times": {"this_property": ["Our DFT code, r²SCAN single point, 2 runs (8 atoms): 8 s (32 k-points) and 9 s (147 k-points) on 4 vCPUs.", "Our DFT code, r²SCAN single point with band energies, 3 runs (8 atoms): from 5 s (32 k-points, bands at 3 k-points) to 9 s (32 k-points, bands at 39 k-points) on 4 vCPUs, summing to 22 s.", "Our DFT code, HSE06 single point with band energies (8 atoms, 32 k-points, bands at 1 k-point): 38 s on 16 vCPUs (AMD EPYC).", "Our DFT code, r²SCAN DFPT Γ-point phonons, permittivity and Born charges with their ground state (8 atoms, 75 k-points, 7×7×7 k-mesh for the density and further k-points of its own for the field's response): 67 s on 16 vCPUs (AMD EPYC).", "pydefect, finite-size charge corrections, 16 runs: 2 to 3 s each on 4 vCPUs, summing to 35 s.", "Its runs, timed or not, include those on the perfect crystal, and any on an element, but not those behind its hull of competing phases."]}}